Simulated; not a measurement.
{"formula": "Co8FeS8", "space_group": "Fm-3m", "property": "Bader charges", "method": {"name": "r²SCAN, with Bader's analysis of the density", "program": "our DFT code", "known_error": "In our tests on over 100 crystals, our DFT code's and VASP's mean charges of an element differed by 0.01 e in the median, and by about 0.3 e at most, in perchlorates, where our DFT code's match a calculation with all the electrons."}, "notes": ["Sites are numbered by element in the order of the structure's list, and are given only where an element's atoms differ by 0.05 e or more.", "A Bader charge is not an oxidation state: in a salt it's usually smaller, and in an alloy it also counts how the atoms share the space.", "Our own script averages the atoms' charges, and gives any maximum of the density on a bond between two like atoms of a non-metal or metalloid to those atoms.", "Electrons between the atoms, as in an electride, count as an atom's unless the density has a maximum there."], "caution": "The crystal's structure or ground state is in some doubt; see the notes after the results.", "values": {"mean_charges_e": {"Co": 0.5, "Fe": 0.78, "S": -0.59}, "charges_of_unlike_sites_e": {"S1": -0.51, "S2": -0.62}, "mean_basin_volumes_Å3": {"Co": 10.3, "Fe": 9.7, "S": 16.9}}, "structure": {"cell": {"a": 9.692}, "sites": [["Co", "32f", 0.3743, 0.3743, 0.3743], ["Fe", "4a", 0, 0, 0], ["S", "8c", 0.25, 0.25, 0.25], ["S", "24e", 0.2356, 0, 0]], "relaxed_in": "r²SCAN", "starting_structure": "a calculated one from the Materials Project"}, "ground_state": {"method": "r²SCAN", "program": "our DFT code", "energy_above_hull_meV_per_atom": 76, "magnetic_order": "ferrimagnetic", "kind_of_order_is_decided_in_this_method": false}, "notes_on_the_results": {"notes": ["The remaining notes are on the crystal's structure and ground state.", "The magnetic order is undecided, since the lowest states are too close to rank with confidence. DFT often gives a metal weak moments that the real one lacks, so this one's may not be real."]}, "run_times": {"this_property": ["Our DFT code, r²SCAN single point with Bader charges (17 atoms, 432 k-points, spin-polarised): 33 s on 16 vCPUs (AMD EPYC)."]}}